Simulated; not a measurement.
{"material": "amorphous Sn₅₁Ga₄₉ oxide", "family": "amorphous oxide semiconductors", "design": {"base": "Sn", "second": "Ga", "second_percent": 49, "third": null, "third_percent": 0, "fourth": null, "fourth_percent": 0}, "nominal_atomic_percent": {"Ga": 17.79, "O": 63.7, "Sn": 18.51}, "method": "One cell of this glass, which learned potentials quenched from the melt and DFT then relaxed. One cell's values scatter about the glass's. Springs kept the hot anions from pairing. So fast a quench leaves more disorder than a real glass has, and the composition may really crystallise or unmix. VASP then calculated the cells in r²SCAN+rVV10 at one k-point, without spin. A cell counts as relaxed if no force is over 0.15 eV/Å. A learned potential proposes how the ions follow a strain or a field, and directions in which it slides are pinned. That can leave one cell's modulus a fifth too high. The moduli are Voigt's averages, an upper bound. Neighbours are counted within 1.32 times the cation's usual distance to its three nearest anions, and their means are over the cations. The mean bond length averages each kind of bond's median. The formation energy is from the elements' crystals and molecules, whose runs had their own cutoff and k-meshes, with no correction. The electrons' responses are plain r²SCAN's. ε∞ is from our DFT code, by perturbation theory on a 3×3×3 mesh, with the cells as VASP had relaxed them. The ions' part of κ is VASP's, with Born charges from a finite field at one k-point. The spectrum is VASP's, of independent electrons on a 3×3×3 mesh, with the empty bands raised by HSE06's shift. Tauc's line is fitted where α is 30,000 to 200,000 per cm, and no gap is given where it ends well below the cells' lowest transitions. The index is at 633 nm, from our DFT code's ε∞, with that spectrum's dispersion.", "check_against_measurements": {"summary": "Against measurements on dense films and bulk glasses of oxides and oxynitrides, this method's mean error, and its root-mean-square error in a change, were: density 1% low and 5% (45 cases); Young's modulus 18% low and 21% (29 cases); index 1% high and 3% (34 cases); dielectric constant κ 3% low and 37% (76 cases); Tauc gap 13% low and 23% (31 cases, and 1 with no value). Over amorphous materials of all sorts, they were 1% high and 2% for 50 bond lengths, and 1% high and 13% for 53 coordination numbers. No formation energy or thermal conductivity was compared. Those cases had ε∞ from VASP's finite field at one k-point, so the index and κ with our DFT code's ε∞ haven't been compared with measurements.", "properties": {"density": {"bar": "met", "least_change_taken_as_resolved": "12%"}, "Young's modulus": {"bar": "missed, with an error in a change of 21% (23% among films), against a bar of 11% and 64% for predicting no change", "least_change_taken_as_resolved": "26%"}, "refractive index": {"bar": "missed, with an error in a change of 4.1% among films, against a bar of 3.5% and 19% for predicting no change", "least_change_taken_as_resolved": "7%"}, "dielectric constant κ": {"bar": "missed, with an error in a change of 37% (45% among films), against a bar of 15% and 90% for predicting no change", "least_change_taken_as_resolved": "57%"}, "mean bond length": {"bar": "missed, with an error in a change of 2.7% among films, against a bar of 2% and 22% for predicting no change", "least_change_taken_as_resolved": "4%"}, "mean coordination number": {"bar": "missed, with an error in a change of 13% (15% among films), against a bar of 10% and 69% for predicting no change", "least_change_taken_as_resolved": "17%"}}}, "atoms_in_the_cell": {"Ga": 18, "O": 63, "Sn": 18}, "density_g_per_cm3": 6.097, "youngs_modulus_gpa": 126.82, "mean_coordination": 5.167, "mean_bond_length_angstrom": 1.99, "formation_energy_ev_per_atom": -1.866, "static_dielectric_constant": 13.42, "refractive_index": 2.057, "tauc_gap_ev": 2.443, "bulk_modulus_gpa": 116.853, "shear_modulus_gpa": 48.07, "electronic_dielectric_constant": 4.052, "hse06_gap_between_levels_at_gamma_ev": 2.214, "failures": [], "structure_from_the_learned_potential": {"cubic_cell_side_angstrom": 10.63, "positions_angstrom": {"Ga": [[3.925, 10.373, 4.942], [10.023, 2.211, 3.29], [7.313, 5.594, 4.535], [0.17, 3.778, 0.546], [7.015, 2.517, 3.737], [6.616, 0.204, 6.242], [1.479, 5.512, 2.874], [2.445, 2.729, 4.792], [4.639, 8.519, 7.54], [6.605, 8.667, 3.366], [2.151, 7.608, 5.5], [9.032, 4.299, 8.539], [8.212, 4.461, 1.379], [9.475, 7.37, 2.846], [8.953, 10.503, 8.872], [5.849, 4.866, 9.559], [6.645, 2.977, 6.894], [7.636, 7.033, 8.007]], "O": [[10.399, 0.409, 2.08], [1.404, 4.125, 4.137], [1.056, 8.509, 7.222], [7.364, 4.265, 3.163], [3.376, 4.21, 5.991], [7.401, 9.751, 4.738], [2.319, 9.428, 5.059], [5.045, 4.171, 7.973], [5.738, 1.914, 2.585], [7.438, 5.263, 8.568], [5.601, 9.352, 9.011], [1.008, 2.322, 10.607], [5.489, 6.488, 4.597], [5.275, 1.287, 0.107], [5.951, 7.136, 7.274], [5.894, 7.391, 2.012], [4.098, 4.462, 2.58], [2.63, 6.73, 3.859], [9.032, 7.735, 7.104], [7.878, 7.332, 3.874], [10.54, 0.775, 8.229], [9.827, 3.578, 2.109], [3.222, 6.889, 1.394], [8.228, 0.684, 10.281], [2.148, 5.04, 8.647], [1.5, 4.97, 1.068], [9.202, 3.947, 10.329], [6.611, 9.824, 1.643], [4.047, 4.037, 10.313], [3.37, 1.664, 1.777], [4.856, 9.63, 3.496], [3.516, 7.184, 6.73], [10.213, 0.231, 5.507], [10.484, 4.106, 7.344], [8.362, 2.704, 7.654], [8.806, 6.211, 1.357], [6.52, 4.123, 0.53], [4.145, 9.301, 0.639], [4.948, 6.507, 9.929], [3.287, 9.852, 8.147], [10.128, 9.147, 9.456], [8.112, 10.294, 7.243], [7.611, 7.798, 9.796], [6.914, 1.827, 5.397], [5.831, 1.394, 7.613], [9.673, 2.956, 4.96], [10.302, 8.605, 4.194], [1.592, 2.33, 6.468], [1.205, 1.603, 3.593], [3.783, 1.511, 4.795], [0.473, 7.625, 1.346], [8.853, 8.758, 1.624], [8.629, 5.484, 5.778], [1.758, 10.237, 10.461], [10.469, 5.983, 3.561], [5.099, 9.76, 6.219], [1.026, 6.25, 6.135], [3.056, 1.767, 8.806], [2.094, 7.434, 9.679], [2.134, 9.935, 2.39], [6.279, 4.358, 5.699], [10.015, 6.222, 9.192], [8.33, 1.426, 2.968]], "Sn": [[1.32, 9.992, 8.528], [2.92, 3.372, 7.749], [4.848, 5.593, 6.379], [4.426, 6.356, 2.932], [4.832, 3.127, 1.264], [1.562, 1.028, 1.279], [10.181, 2.067, 6.711], [4.821, 0.199, 1.855], [9.496, 7.58, 0.015], [0.815, 10.238, 3.946], [2.182, 8.546, 0.879], [0.926, 6.68, 8.081], [5.827, 8.202, 0.105], [4.642, 0.575, 8.985], [2.977, 5.704, 10.408], [8.469, 0.08, 1.469], [9.029, 9.124, 5.737], [10.41, 4.885, 5.301]]}}, "structure_relaxed_by_dft": {"cubic_cell_side_angstrom": 10.622, "positions_angstrom": {"Ga": [[3.927, 10.363, 4.943], [10.023, 2.219, 3.294], [7.306, 5.593, 4.547], [0.17, 3.788, 0.538], [7.013, 2.523, 3.746], [6.613, 0.204, 6.237], [1.475, 5.52, 2.868], [2.458, 2.735, 4.778], [4.641, 8.499, 7.547], [6.601, 8.659, 3.359], [2.14, 7.609, 5.5], [9.035, 4.291, 8.53], [8.202, 4.456, 1.38], [9.464, 7.368, 2.844], [8.942, 10.497, 8.871], [5.837, 4.862, 9.556], [6.637, 2.977, 6.907], [7.644, 7.011, 7.991]], "O": [[10.398, 0.381, 2.07], [1.402, 4.123, 4.124], [1.046, 8.514, 7.202], [7.367, 4.271, 3.164], [3.36, 4.207, 5.974], [7.407, 9.753, 4.724], [2.313, 9.434, 5.064], [5.022, 4.165, 7.966], [5.744, 1.906, 2.58], [7.425, 5.237, 8.555], [5.62, 9.349, 9.009], [1.01, 2.325, 10.593], [5.471, 6.493, 4.595], [5.259, 1.291, 0.106], [5.954, 7.122, 7.256], [5.897, 7.37, 2.002], [4.098, 4.458, 2.585], [2.628, 6.742, 3.853], [9.047, 7.727, 7.094], [7.872, 7.326, 3.887], [10.535, 0.774, 8.224], [9.831, 3.591, 2.113], [3.224, 6.891, 1.389], [8.216, 0.694, 10.282], [2.141, 5.042, 8.64], [1.5, 4.984, 1.056], [9.182, 3.935, 10.324], [6.602, 9.82, 1.629], [4.037, 4.039, 10.315], [3.361, 1.67, 1.777], [4.852, 9.605, 3.491], [3.495, 7.167, 6.749], [10.206, 0.24, 5.493], [10.498, 4.087, 7.339], [8.366, 2.685, 7.657], [8.801, 6.209, 1.357], [6.51, 4.115, 0.537], [4.141, 9.297, 0.633], [4.935, 6.515, 9.907], [3.287, 9.83, 8.146], [10.126, 9.139, 9.457], [8.11, 10.277, 7.237], [7.611, 7.779, 9.787], [6.928, 1.828, 5.405], [5.821, 1.389, 7.615], [9.656, 2.96, 4.96], [10.3, 8.6, 4.187], [1.59, 2.309, 6.45], [1.21, 1.604, 3.581], [3.806, 1.516, 4.776], [0.474, 7.631, 1.352], [8.834, 8.751, 1.625], [8.615, 5.462, 5.812], [1.76, 10.239, 10.453], [10.454, 5.983, 3.57], [5.102, 9.736, 6.213], [1.016, 6.243, 6.131], [3.04, 1.754, 8.787], [2.082, 7.444, 9.666], [2.148, 9.923, 2.393], [6.264, 4.349, 5.69], [10.0, 6.209, 9.176], [8.332, 1.431, 2.963]], "Sn": [[1.322, 9.986, 8.521], [2.893, 3.368, 7.738], [4.832, 5.587, 6.371], [4.42, 6.356, 2.926], [4.826, 3.119, 1.268], [1.558, 1.032, 1.279], [10.167, 2.058, 6.701], [4.809, 0.199, 1.857], [9.492, 7.571, 0.016], [0.818, 10.231, 3.936], [2.183, 8.546, 0.876], [0.923, 6.687, 8.071], [5.834, 8.203, 0.104], [4.634, 0.569, 8.981], [2.976, 5.71, 10.392], [8.461, 0.081, 1.476], [9.031, 9.121, 5.731], [10.398, 4.88, 5.299]]}}, "run_times": ["r²SCAN response to a field in our DFT code, 4 runs (99 to 102 atoms): 26 to 34 s each on one H100."]}